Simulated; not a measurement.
{"formula": "TlSrSbI6", "space_group": "P312", "property": "spin–orbit splittings at the band edges", "method": {"name": "r²SCAN with spin–orbit coupling", "program": "dft", "known_error": "In our tests on 11 semiconductors with no atom heavier than tellurium, r²SCAN's split-off energies were typically 5% under the measured ones (in Carrier and Wei, arXiv:cond-mat/0403409), while its gaps are usually too narrow, and its spin splittings have had only one test against measurement (Sakano et al., arXiv:1205.3005)."}, "notes": ["The bands, and so the gap, were made self-consistent with spin–orbit coupling, with no atom moved.", "Coordinates of k are in the reciprocal axes of the conventional cell.", "The remaining notes are on the crystal's structure and ground state.", "Without spin–orbit coupling, the gap in r²SCAN+rVV10 of a halide of Tl or Pb is typically about 10% too narrow.", "With spin–orbit coupling a gap in r²SCAN+rVV10 is usually too narrow, so it needn't be nearer the real one than the gap without."], "values": {"r²SCAN_gap_without_the_coupling_eV": 2.1, "r²SCAN_gap_with_the_coupling_eV": 1.66, "valence_top_at": "near k = (0, 0, 0.17)", "conduction_bottom_at": "A", "valence_spin_splitting_meV": 220, "valence_spin_splitting_coefficient_α_eV_Å": 0.88, "conduction_spin_splitting_meV": 0, "conduction_spin_splitting_coefficient_α_eV_Å": 0.13}, "structure": {"cell": {"a": 8.022, "c": 7.325}, "sites": [["Tl", "1a", 0, 0, 0], ["Sr", "1d", "1/3", "2/3", 0.5], ["Sb", "1f", "2/3", "1/3", 0.5], ["I", "6l", 0.369, 0.0219, 0.7452]], "relaxed_in": "r²SCAN+rVV10", "starting_structure": "a calculated one from the Alexandria database"}, "ground_state": {"method": "r²SCAN+rVV10", "program": "dft", "energy_above_hull_meV_per_atom": 47, "magnetic_order": "none"}, "notes_on_the_results": {"notes": ["Without the coupling, the conduction edge at A has three levels within 772 meV. With it, the second pair of levels there lies 496 meV higher than the first, and the third 1.08 eV higher. The closest fit to one threefold level has a split-off energy of 594 meV. That doesn't count as a value, since levels so far apart may be unrelated, and fit by chance.", "Without the coupling, the valence edge isn't a threefold level that lies clear of the other bands, so it gets no split-off energy.", "Spins at the valence edge: the band's two branches lie 217 meV apart. The edge lies 0.143 Å⁻¹ from Γ, where time reversal makes them meet, and 70 meV higher than the band there. Near Γ they part by 2αk, with a linear coefficient α of 0.88 eV Å along [0 0 1] and 0.47 across it. The spins point towards the point or away from it, in a radial pattern, one way where k lies along [0 0 1] and the other way where it lies across that. Their component along any one axis makes up at most 63% of their squared length, with each direction of k weighted by its splitting squared. Rashba's pattern makes up 0% of the spins' squared length, with the same weights.", "Spins at the conduction edge: the band's two branches lie within 1 meV of each other. Near A they part by 2αk, with a linear coefficient α of 0.13 eV Å across [0 0 1] and next to nothing along it. The two branches carry next to no spin. What they have is about 4% of a full spin, and its share on one axis, 92%, doesn't count."]}, "run_times": {"this_property": ["r²SCAN single point, 2 runs (9 atoms): 16 s (36 k-points) and 24 s (5×5×5 k-mesh) on 4 vCPUs (Intel Xeon).", "r²SCAN single point with band energies, 4 runs (9 atoms, 36 k-points): from 25 s (bands at 24 k-points) to 48 s (bands at 33 k-points) on 4 vCPUs (Intel Xeon), summing to 2.5 min.", "r²SCAN+SOC single point with band energies (9 atoms, 36 k-points, with a search for the band edges over many further k-points): 55 s on 16 vCPUs (Intel Xeon).", "Together these used 27 vCPU-minutes."]}}